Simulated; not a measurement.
{"formula": "K2WO4", "space_group": "C2/m", "property": "relaxed structure and formation energy", "method": {"name": "r²SCAN", "program": "dft", "known_error": "On oxides and halides in our tests, it missed measured formation enthalpies by 0.07 eV per atom and volumes by 1% on average. Its competing phases and elements may have used one too. Put on one zero, their energies agreed within 0.13 meV per atom in nine of ten, but about one magnetic run in fifty ended in another state."}, "notes": ["A learned potential took the relaxation's first steps, and DFT finished it. No distortion of lower symmetry was looked for, except any that an order of spins or orbitals brings, so the crystal may be unstable against one.", "The values with spin–orbit coupling rest on a further run, with no atom moved. All the others leave it out.", "The hull is built from a list of measured and predicted phases of these elements, in the same method. Most of those were relaxed by a learned potential and then loosely by DFT, which in a few left the potential's cell as it was.", "In our tests the cohesive energies of 22 transition metals missed by 0.4 eV per atom on average, and a compound carries its elements' errors in proportion.", "A label such as K1 counts that element's sites, in the structure's order.", "The formation energy is relative to bcc K, bcc W and O₂ molecules.", "In a wide-gap oxide of Ti, V, Nb, Ta, Mo or W, the gap in r²SCAN is typically 0 to 15% below the measured edge of absorption, by our tests."], "structure": {"cell": {"a": 12.377, "b": 6.088, "c": 7.536, "beta": 115.78}, "sites": [["K", "4i", 0.0084, 0, 0.2337], ["K", "4i", 0.3448, 0, 0.2528], ["W", "4i", 0.3244, 0, 0.774], ["O", "4i", 0.1674, 0, 0.6158], ["O", "4i", 0.4125, 0, 0.6394], ["O", "8j", 0.1424, 0.2615, 0.0749]], "relaxed_in": "r²SCAN", "before_relaxation": {"source": "a measured one from the Crystallography Open Database", "space_group": "C2/m", "cell": {"a": 12.39, "b": 6.105, "c": 7.56, "beta": 115.96}, "sites": [["K", "4i", 0.01, 0, 0.235], ["K", "4i", 0.346, 0, 0.259], ["W", "4i", 0.3245, 0, 0.7725], ["O", "4i", 0.164, 0, 0.623], ["O", "4i", 0.416, 0, 0.649], ["O", "8j", 0.141, 0.261, 0.074]]}}, "values": {"formation_energy_eV_per_atom": -2.372, "energy_above_hull_meV_per_atom": 0, "cohesive_energy_eV_per_atom": 5.38, "band_gap_eV": 5.24, "gap_is_direct": false, "least_direct_gap_eV": 5.43, "density_g_per_cm3": 4.24, "volume_Å3_per_atom": 18.26, "magnetic_order": "none", "formation_energy_with_spin_orbit_eV_per_atom": -2.366, "band_gap_with_spin_orbit_eV": 5.24, "least_direct_gap_with_spin_orbit_eV": 5.43, "dimensions_of_bonding": 3, "is_polar": false, "nearest_neighbours_Å": {"W–O": 1.78, "K–O": 2.66}, "neighbours": {"K1": "8 O at 2.69 to 3.21 Å", "K2": "8 O at 2.66 to 3.22 Å", "W": "4 O at 1.78 Å [WO₄ tetrahedron]", "O1": "1 W at 1.78 Å and 4 K (1 at 2.69, 1 at 2.86 and 2 at 3.22 Å)", "O2": "1 W at 1.78 Å and 4 K (1 at 2.66, 1 at 2.75 and 2 at 3.21 Å)", "O3": "1 W at 1.78 Å and 4 K (2 at 2.77, 1 at 2.91 and 1 at 2.93 Å)"}, "shortest_distances_of_other_pairs_Å": {"K–K": 3.44, "K–W": 3.51}, "lowest_mixture_of_other_formulas": [{"formula": "K2W2O7", "space_group": "P2_1/c", "share_of_atoms": 0.524, "formation_energy_eV_per_atom": -2.396, "structure_is_from": "the Materials Project"}, {"formula": "K4WO5", "space_group": "P-1", "share_of_atoms": 0.476, "formation_energy_eV_per_atom": -2.127, "structure_is_from": "the Materials Project"}], "energy_above_that_mixture_meV_per_atom": -105}, "measured": ["Measured at an unlisted temperature: a = 12.390 Å, b = 6.105 Å, c = 7.560 Å and β = 115.96° (Koster et al., Acta Crystallographica B 25, 1704, 1969; COD 2107025). The relaxed volume is 0.6% smaller. In the measured cell, the relaxed fractional coordinates put every atom within 0.09 Å of its measured place.", "The measured enthalpy of formation is −2.342 eV per atom, at 298 K, from a thermochemical database, taken here to be of the form with space group C2/m (assessed by Benalia et al., Journal of Physical and Chemical Reference Data, 2023).", "A measured enthalpy of formation is usually for about 298 K, and from the elements in their standard states. It includes zero-point motion and the heat that the compound and its elements take up from 0 K, which a calculated formation energy leaves out.", "Measured: density 4.208 g/cm³ (monoclinic).", "Measured: formation enthalpy -1581 kJ/mol.", "Measured: formation enthalpy -1510.3 kJ/mol.", "Measured: formation enthalpy -1582 kJ/mol (298.15 K, assessed thermochemical value).", "Measured: volume 18.36 Å³/atom (diffraction)."], "notes_on_the_results": {"notes": ["Another structure of this formula, one built by analogy with a form of K₂CrO₄, in space group Pnma, lies 15 meV per atom above the crystal.", "The relaxed crystal is itself among the listed phases, one from the Materials Project, and the Materials Project or the COD lists a sample in its space group.", "No moments survive from a start with parallel spins.", "The band gap is indirect, from the zone-boundary point k = (1, 0, −0.5) to Γ. The least direct gap lies at Γ. Here k is in the reciprocal axes of the conventional cell."]}, "run_times": {"relaxation_and_ground_state": ["r²SCAN single point, 2 runs (14 atoms): 10 s (30 k-points) and 11 s (36 k-points, spin-polarised) on 4 vCPUs (AMD EPYC).", "r²SCAN single point (14 atoms, 180 k-points): 9 s on 16 vCPUs (AMD EPYC).", "r²SCAN relaxation (14 atoms, 36 k-points, 4 steps): 11 s on 4 vCPUs (AMD EPYC).", "r²SCAN single point with band energies (14 atoms, 36 k-points, bands at 89 k-points): 8 s on 16 vCPUs (AMD EPYC).", "r²SCAN single point with band energies (14 atoms, 36 k-points, bands at 10 k-points): 9 s on 4 vCPUs (AMD EPYC).", "r²SCAN+SOC single point with band energies (14 atoms, 30 k-points, bands at 12 k-points): 16 s on 16 vCPUs (AMD EPYC).", "Together these used 12 vCPU-minutes."]}}